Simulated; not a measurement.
{"formula": "SrNiAlSi2", "space_group": "I-4m2", "property": "relaxed structure and formation energy", "method": {"name": "r²SCAN", "program": "dft", "known_error": "On alloys and other crystals with few anions or none in our tests, it missed measured formation enthalpies by 0.05 eV per atom and volumes by 1.5% on average. Its competing phases and elements may have used any of our builds. Put on one zero, their energies agreed within 0.13 meV per atom in nine of ten, but about one magnetic run in fifty ended in another state."}, "notes": ["A learned potential took the relaxation's first steps, and DFT finished it. No distortion of lower symmetry was looked for, except any that an order of spins or orbitals brings, so the crystal may be unstable against one.", "The hull is built from a list of measured and predicted phases of these elements, in the same method. Most of those were relaxed by a learned potential and then loosely by DFT, which in a few left the potential's cell as it was.", "In our tests the cohesive energies of 22 transition metals missed by 0.4 eV per atom on average, and a compound carries its elements' errors in proportion.", "The states at the Fermi level are averaged over about 0.1 eV.", "The formation energy is relative to fcc Sr (ferromagnetic in r²SCAN, unlike the real metal; the moments lower that metal by about 8 meV per Sr atom), ferromagnetic fcc Ni, fcc Al and diamond Si.", "Our list of phases has no other structure of this formula, so none was compared."], "structure": {"cell": {"a": 4.104, "c": 10.445}, "sites": [["Sr", "2a", 0, 0, 0], ["Ni", "2c", 0, 0.5, 0.25], ["Al", "2d", 0, 0.5, 0.75], ["Si", "4e", 0, 0, 0.3799]], "relaxed_in": "r²SCAN", "before_relaxation": {"source": "a calculated one from the Alexandria database", "space_group": "I-4m2", "cell": {"a": 4.121, "c": 10.474}, "sites": [["Sr", "2a", 0, 0, 0], ["Ni", "2c", 0, 0.5, 0.25], ["Al", "2d", 0, 0.5, 0.75], ["Si", "4e", 0, 0, 0.3809]]}}, "values": {"formation_energy_eV_per_atom": -0.473, "energy_above_hull_meV_per_atom": 64, "cohesive_energy_eV_per_atom": 4.35, "band_gap_eV": 0.0, "states_at_fermi_level_per_eV_per_atom": 0.28, "unenhanced_sommerfeld_coefficient_mJ_per_K2_per_mol_of_atoms": 0.65, "density_g_per_cm3": 4.33, "volume_Å3_per_atom": 17.59, "magnetic_order": "none", "dimensions_of_bonding": 3, "is_polar": false, "nearest_neighbours_Å": {"Al–Si": 2.46, "Ni–Si": 2.46, "Sr–Si": 3.16}, "neighbours": {"Sr": "8 Si at 3.16 Å, 4 Ni at 3.32 Å and 4 Al at 3.32 Å", "Ni": "4 Si at 2.46 Å, 4 Al at 2.90 Å and 4 Sr at 3.32 Å", "Al": "4 Si at 2.46 Å, 4 Ni at 2.90 Å and 4 Sr at 3.32 Å", "Si": "2 Ni at 2.46 Å, 2 Al at 2.46 Å, 1 Si at 2.51 Å and 4 Sr at 3.16 Å"}, "lowest_mixture_of_other_formulas": [{"formula": "Ni2Al2Si", "space_group": "P3m1", "share_of_atoms": 0.5, "formation_energy_eV_per_atom": -0.601, "structure_is_from": "our own calculations"}, {"formula": "SrSi2", "space_group": "P4_132", "share_of_atoms": 0.3, "formation_energy_eV_per_atom": -0.424, "structure_is_from": "the Materials Project"}, {"formula": "SrSi", "space_group": "Cmcm", "share_of_atoms": 0.2, "formation_energy_eV_per_atom": -0.547, "structure_is_from": "the Materials Project"}], "energy_above_that_mixture_meV_per_atom": 64}, "notes_on_the_results": {"notes": ["No lower state came from starting with parallel spins."]}, "run_times": {"relaxation_and_ground_state": ["The learned potential PET-OMat, first guess at the structure, which DFT may not use (5 atoms): 11 s on 4 vCPUs (AMD EPYC).", "r²SCAN single point, 5 runs (5 atoms): from 6 s (400 k-points, light settings) to 11 s (400 k-points, spin-polarised, light settings) on 4 vCPUs (AMD EPYC), summing to 48 s.", "r²SCAN relaxation (5 atoms, 512 k-points, 5 steps): 17 s on 4 vCPUs (AMD EPYC).", "r²SCAN single point with band energies (5 atoms, 512 k-points, bands at 210 k-points): 13 s on 4 vCPUs (AMD EPYC).", "Together these used 5.9 vCPU-minutes."]}}